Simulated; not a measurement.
{"title": "A matched pair for the selective deposition of Ru: Ru(tmm)(CO)₃, with EtOH as the inhibitor, on Ru(0001) and on HfO₂", "precursor": "Ru(tmm)(CO)₃ [tricarbonyl(trimethylenemethane)ruthenium]", "inhibitor": "EtOH [ethanol]", "co-reactant": "H₂ [hydrogen]", "series": ["Selective deposition: each precursor, after EtOH [ethanol], on two surfaces. The first is bare Ru(0001), and the second is amorphous HfO₂ with 6.7 OH per nm²", "Selective deposition: Ru(tmm)(CO)₃ [tricarbonyl(trimethylenemethane)ruthenium], after each inhibitor, on two surfaces. The first is bare Ru(0001), and the second is amorphous HfO₂ with 6.7 OH per nm²", "Selective deposition: Ru(tmm)(CO)₃ [tricarbonyl(trimethylenemethane)ruthenium], after EtOH [ethanol], on two surfaces. The first is bare Ru(0001), and the second is each member in turn"], "method": "Plane-wave PAW DFT, on periodic slabs. Learned potentials quenched any glass and proposed the poses and paths, and r²SCAN+rVV10 refined the lowest, so it gives the structures, bond lengths and charges. The other functionals' energies are single points on those structures, with hybrids only where the slab has a gap. A lower pose or path may exist, and only a few sorts of first reaction were searched. On a layer those were up to three sorts at what is left of the surface, and one attack on the inhibitor.", "known_errors": "Such calculations failed our test of whether they predict a measured selectivity. A kinetic rule, which we fixed beforehand, turned their energies into a call of growth on one surface, on the other, or with no selectivity. It was right for 22 of 50 published cases (44%), where always saying “no selectivity” is right for 25. Of the 25 selective cases it got 6 and had 3 backwards, and it called 9 of the other 25 selective. Where all the functionals agreed it was right for 19 of 38. On 24 further cases it got 11, as does that same guess. This tests the slabs, the energies and that rule together, and says nothing of any one energy's accuracy. The simpler comparisons of rates that are given here weren't tested themselves, and neither they nor the methods' agreement should be read as a forecast of whether or where a film grows. Each surface is one small, ideal patch, which is taken to stay as it is. A rate is that of the most reactive site that was found, however scarce, so a face with few such sites can seem as reactive as one with many. Steps, grain boundaries, dirt, later reactions, the precursor's decomposition in the gas and the growth of nuclei are left out, so a ratio of first steps' rates isn't a film's selectivity. This method's transition states missed our check against measurements: r²SCAN+rVV10 put 18 of 19, mostly of small molecules on silicon and metals, lower against the gas than experiments do, and was off by 0.38 eV on average (76% of their mean size, or 3.7 decades in a rate at 250 °C), and rev-vdW-DF2 by 0.30 eV (59%). A second check judged r²SCAN+rVV10's mean errors by pass marks that we fixed beforehand. Its measurements are mostly of small molecules, and its desorptions mostly of weakly bound ones, near 200 K. The 55 free-energy barriers to desorption from metals were 22% off, mostly too high, which passes, but is no better than guessing one value for all (rev-vdW-DF2 was 30% off, mostly too low, and misses). Without Au and Ag r²SCAN+rVV10's error is 32%, which would miss. The 31 on bare oxides and graphite were 18% off, which passes (rev-vdW-DF2 was 29% off, and misses). The 20 prefactors of desorption were 1.5 decades off, mostly too high, which only just passes, but is no better than guessing one value for all. The 16 free-energy barriers to a first reaction on metals were 26% off, mostly too low, which misses (rev-vdW-DF2 was 26% off, mostly too low, and misses). The 14 free-energy barriers to a layer's decomposition on metals were 51% off, mostly too high, which misses, and is no better than guessing one value for all (rev-vdW-DF2 was 50% off, and misses). The worst was four times too high, in a perfect layer that left its fragments no free site, and 3 more layers gave no value. The 10 chances that a precursor reacts at a collision were 4.2 decades off, too high in 8, which misses, and is no better than guessing one value for all (rev-vdW-DF2 was 4.0 decades off, too high in 8, and misses). About half of those references are our estimates from the dose that saturates a face, whereas the calculation is for its best site. The 12 chances that H₂ or CH₄ reacts at a collision with a metal were 1.6 decades off, too high in 12, which passes (rev-vdW-DF2 was 1.0 decades off, too high in 10, and passes). The 43 full layers' densities were 27% off, which misses. On metals the outcome was right for 42 of 43 molecules that react on heating, and 18 of 27 that leave whole, which misses. Another 5 of its slowest cases hadn't ended. No rate was checked for a precursor of Mo, Ru or Hf, on a native oxide, or for any precursor on a layer.", "definitions": "Energies are electronic ones, in eV, with no zero-point term. A binding energy, a top and a reaction energy count from the surface and the molecule apart, and are negative where they lie lower. A reaction's top is its highest saddle, or what stands in for one, and its products may lie higher still. Its barrier is that top above the whole molecule's bound state, as it's given. No barrier was searched between that state and the gas or a path's start, so the desorption barrier is taken as the binding's size. A reaction's values are those of the site where its path was followed, and its product may lie lower at another. A table of the fastest reaction's rates takes each method's own fastest at each temperature. But on a layer each reaction's way in from the gas was followed too, and gives the top where it's the harder step. A layer's loss counts from the intact layer, with any co-reactant apart. It's that of one of the better-held molecules, so a weaker one may go sooner, and the last ones later. A method that has no value for it is given r²SCAN+rVV10's in the fates. Those and the uptakes are a freshly dosed layer's, before any co-reactant. A star marks what is bound to the surface, and ·H a molecule or ligand that has taken up a hydrogen.", "rates": {"about": "Rates are by transition-state theory, from each named method's energies on r²SCAN+rVV10's structures, with a value for each temperature. The spread is the range of the methods' logarithms. rev-vdW-DF2 and optB88-vdW are close kin, so their agreement shows little. Gases are ideal, with their translation, rigid rotation, symmetry number and spin. Calculated vibrations are r²SCAN+rVV10's harmonic ones, of the whole molecule and of the surface's light atoms that it engages. A small imaginary one counts as real, and any under 50 cm⁻¹ is raised to that. Estimated vibrations come from a rule of ours, which turns a gas's rigid motions into soft vibrations and is fitted to calculated ones, so their prefactors are only typical ones. On 919 calculated states, most of them outside that fit, it misses the free energy's thermal part by 12% on average (about 13-fold in a rate at 280 °C), and by far more with bulky ligands, so it's shifted to match a like calculated state where there is one. For a bulky precursor that is bonded or reacting on an insulator's layer, that shift instead comes from fits of ours to how tightly its structure is held, made on about 4,000 calculated states. With each face left out in turn, they miss those states' thermal part by 5% on average (about threefold in a rate at 250 °C). They're less sure in the most crowded states, and at a top that is no saddle. On a conductor's layer the same fits are used, and are less sure, since they were made on insulators. They're corrected there by half of their mean miss on the clean face, for that precursor or else for others. Every site is taken to cover 0.2 nm², to match the calculated one, to ignore its neighbours and to trap each molecule that strikes it while it's empty. Desorption follows from that by detailed balance. “At once” marks a constant over kT/h, about 10¹³ s⁻¹, where this theory fails and no spread is given. A reaction's rate is how fast an unreacted site is converted for good, if that were its only reaction. A product can fall back until its by-product leaves, or until a further step uses it up, which is assumed to take a second. Only the time that a site spends unreacted is counted, unless a reaction's note says otherwise, so a rate can exceed that step's. A layer's group that leaves as a molecule counts as lost only once it's in the gas. An H atom that splits off an arriving molecule on a metal is assumed not to return. The rate includes the wait for a molecule, so it can't exceed the collisions, and methods that all reach that limit may still differ on the barrier. Tunnelling, other conformers and a weakly bound molecule's free gliding are left out, so the spread isn't the whole error. These are single steps on an ideal face, and not rates of growth.", "celsius": [150, 250, 350], "pressures_Pa": {"precursor": 10, "inhibitor": 100, "co-reactant": 100}}, "surfaces": {"Ru(0001)": {"is": "bare Ru(0001)", "work_function_eV": {"r²SCAN+rVV10": 5.15}}, "HfO₂": {"is": "amorphous HfO₂ with 6.7 OH per nm²", "note": "This is one patch of 1.2 nm² of one glass, whose sites differ from each other and from other patches'.", "slab's_band_edges_from_the_vacuum_eV": {"r²SCAN+rVV10": {"highest_filled": -5.69, "lowest_empty": -1.4}, "HSE06-D3(BJ)": {"highest_filled": -6.39, "lowest_empty": -1.07}}}}, "precursor_on_the_clean_surfaces": {"Ru(0001)": {"cell": "1.01 nm², 64 atoms before the gas, 3×3 k-points and 540 eV", "doubts": ["Some of these results are doubtful; see the notes after them."], "whole_molecule": {"held_by": "10 bonds between its C and the face's Ru, 3 bonds between its Ru and the face's Ru and 1 bond between its O and the face's Ru", "shortest_distances_Å": {"its C to the face's Ru": 2.0, "its Ru to the face's Ru": 2.66, "its O to the face's Ru": 2.19}, "its_most_stretched_bond": "Ru–C, by 61%", "bader_charge_of_the_bound_molecule_e": -1.39, "binding_energy_eV": {"r²SCAN+rVV10": -4.17, "rev-vdW-DF2": -3.54, "optB88-vdW": -3.2, "spread": "0.97 eV (23%)"}, "vibrations": "calculated", "desorption": {"log10_prefactor_per_second_at_250_C": 18.9, "log10_rate_constant_per_second": {"r²SCAN+rVV10": [-32.3, -22.5, -15.8], "rev-vdW-DF2": [-24.7, -16.3, -10.7], "optB88-vdW": [-20.7, -13.1, -8.0], "spread": [11.6, 9.4, 7.8]}}}, "fastest_reaction_by_r²SCAN+rVV10_at_250_C": {"equation": "Ru(tmm)(CO)₃ → C₇H₅O₃Ru* + H*, by C–H scission", "doubts": ["Its top is the highest structure on the lowest way through all that DFT's search calculated, and may be no true saddle.", "Some of these results are doubtful; see the notes after them."], "sort": "scission of one of its C–H bonds", "lengths_at_its_top_Å": {"C–H, parting": 1.57}, "bader_charge_of_the_gas's_atoms_at_its_end_e": -1.74, "vibrations": "calculated", "log10_prefactor_per_second_at_250_C": 13.1, "notes_on_the_results": {"doubts": ["An approximate top stands in for its transition state, so its rate is rough."]}}, "other_reactions": [{"equation": "Ru(tmm)(CO)₃ → Ru(tmm)(CO)₂* + CO*", "doubts": ["Some of these results are doubtful; see the notes after them."], "notes_on_the_results": {"doubts": ["At 250 °C its product mostly falls back.", "Its top has no imaginary vibration among the atoms that were moved, so it's very flat, or needs more of the face to move.", "Its reaction energy is that of a lower form of the product, to which no way was calculated."]}}], "notes_on_the_results": {"doubts": ["The bound molecule has a bond far longer than in the gas (Ru–C, by 61%), so it's only loosely called whole. Its binding, and the barriers that count from it, are those of a molecule that has already opened or partly come apart."]}}}, "inhibitor_on_the_clean_surfaces": {"Ru(0001)": {"cell": "1.01 nm², 64 atoms before the gas, 3×3 k-points and 540 eV", "whole_molecule": {"held_by": "1 bond between its O and the face's Ru", "shortest_distances_Å": {"its O to the face's Ru": 2.25}, "bader_charge_of_the_bound_molecule_e": 0.02, "binding_energy_eV": {"r²SCAN+rVV10": -1.01, "rev-vdW-DF2": -0.82, "optB88-vdW": -0.85, "spread": "0.19 eV (19%)"}, "vibrations": "calculated", "desorption": {"log10_prefactor_per_second_at_250_C": 16.4, "log10_rate_constant_per_second": {"r²SCAN+rVV10": [5.4, 7.5, 8.9], "rev-vdW-DF2": [7.6, 9.3, 10.5], "optB88-vdW": [7.2, 9.0, 10.2], "spread": [2.2, 1.8, 1.6]}}}, "fastest_reaction_by_r²SCAN+rVV10_at_250_C": {"equation": "EtOH → C₂H₅O* + H*, by C–H scission", "doubts": ["Some of these results are doubtful; see the notes after them."], "sort": "scission of one of its C–H bonds", "lengths_at_its_top_Å": {"C–H, parting": 1.52}, "bader_charge_of_the_gas's_atoms_at_its_end_e": -0.55, "reaction_energy_eV": {"r²SCAN+rVV10": -1.32, "rev-vdW-DF2": -1.01, "optB88-vdW": -0.89, "spread": "0.43 eV (33%)"}, "vibrations": "calculated", "log10_prefactor_per_second_at_250_C": 12.0, "notes_on_the_results": {"doubts": ["By r²SCAN+rVV10 at 250 °C its H could return within a second, so its rate holds only if that H is carried off."]}}, "other_reactions": [{"equation": "EtOH → OEt* + H*, by O–H scission", "r²SCAN+rVV10": {"reaction_energy_eV": -1.74}}]}, "HfO₂": {"cell": "1.19 nm², 105 atoms before the gas, 1×1 k-points and 540 eV", "whole_molecule": {"held_by": "1 bond between its O and the face's Hf and 1 hydrogen bond between its H and the face's O", "shortest_distances_Å": {"its O to the face's Hf": 2.28, "its H to the face's O": 1.73}, "its_most_stretched_bond": "O–H, by 4%", "bader_charge_of_the_bound_molecule_e": 0.01, "binding_energy_eV": {"r²SCAN+rVV10": -1.2, "rev-vdW-DF2": -1.04, "optB88-vdW": -1.2, "HSE06-D3(BJ)": -1.16, "ωB97M-V": -1.21, "spread": "0.17 eV (14%)"}, "vibrations": "calculated", "desorption": {"log10_prefactor_per_second_at_250_C": 17.5, "log10_rate_constant_per_second": {"r²SCAN+rVV10": [4.4, 7.0, 8.6], "rev-vdW-DF2": [6.4, 8.5, 10.0], "optB88-vdW": [4.5, 7.0, 8.7], "HSE06-D3(BJ)": [4.9, 7.3, 9.0], "ωB97M-V": [4.4, 6.9, 8.6], "spread": [2.0, 1.6, 1.4]}}}, "fastest_reaction_by_r²SCAN+rVV10_at_250_C": {"equation": "OH* + EtOH → OEt* + H₂O", "sort": "condensation of its O–H with the face's O–H group", "lengths_at_its_top_Å": {"O–H, parting": 1.18, "H–O, forming": 1.24, "Hf–O, forming": 2.22}, "reaction_energy_with_the_by_product_in_the_gas_eV": {"r²SCAN+rVV10": -0.07, "rev-vdW-DF2": -0.04, "optB88-vdW": -0.09, "HSE06-D3(BJ)": -0.12, "ωB97M-V": -0.05, "spread": "0.08 eV"}, "desorption_barrier_of_the_by_product_eV": {"r²SCAN+rVV10": 0.97, "rev-vdW-DF2": 0.82, "optB88-vdW": 0.91, "HSE06-D3(BJ)": 0.85, "ωB97M-V": 0.98, "spread": "0.16 eV (16%)"}, "vibrations": "calculated", "log10_prefactor_per_second_at_250_C": 13.0}, "other_reactions": [{"equation": "EtOH → OEt* + H*, by O–H scission", "r²SCAN+rVV10": {"reaction_energy_eV": -1.04}, "notes_on_the_results": {"doubts": ["At 250 °C its product mostly falls back."]}}]}}, "inhibitor_layers": {"Ru(0001)": {"form": "a layer of C₂H₅O from EtOH, held by O–Ru bonds (EtOH → C₂H₅O* + ½ H₂)", "molecules_in_the_cell": 9, "molecules_per_nm2": 5.7, "height_Å": 4.6, "bonds_to_the_face": {"O–Ru": {"for_each_molecule": 2.6, "mean_Å": 2.17}}, "share_of_the_face_hidden_from_above": 0.93, "widest_opening_from_above_Å": 1.1, "widest_opening_with_one_missing_Å": 1.6, "energy_of_adding_the_first_eV": {"r²SCAN+rVV10": -1.15, "rev-vdW-DF2": -1.01, "optB88-vdW": -1.08, "spread": "0.14 eV (12%)"}, "loss_by_heat": {"equation": "C₂H₅O* → C₂H₄O + H*", "doubts": ["Some of these results are doubtful; see the notes after them."], "note": "In r²SCAN+rVV10 its top is crossed far faster than this, and the rate is set by the escape of what leaves.", "reaction_energy_with_the_by_product_adsorbed_eV": {"r²SCAN+rVV10": -0.02, "rev-vdW-DF2": -0.02, "optB88-vdW": 0.07, "spread": "0.09 eV"}, "reaction_energy_with_the_by_product_in_the_gas_eV": {"r²SCAN+rVV10": 1.34, "rev-vdW-DF2": 1.13, "optB88-vdW": 1.29, "spread": "0.21 eV (16%)"}, "vibrations": "calculated", "log10_rate_per_molecule_per_second": {"r²SCAN+rVV10": [3.2, 6.1, 8.0], "rev-vdW-DF2": [5.7, 8.0, 9.2], "optB88-vdW": [4.8, 7.2, 8.6], "spread": [2.5, 1.9, 1.2]}, "notes_on_the_results": {"doubts": ["The layer is crowded, in that its weakest molecule gains 0.6 eV less than a lone one in r²SCAN+rVV10. Any one molecule's loss can relieve that, so a fast loss may only thin the layer."]}}}, "HfO₂": {"form": "a layer of C₂H₅O from EtOH, held by O–Hf bonds, in place of some of the face's OH (EtOH + OH* → C₂H₅O* + H₂O)", "molecules_in_the_cell": 7, "molecules_per_nm2": 5.9, "height_Å": 2.4, "bonds_to_the_face": {"O–Hf": {"for_each_molecule": 1.7, "mean_Å": 2.14}}, "share_of_the_face_hidden_from_above": 0.85, "widest_opening_from_above_Å": 3.0, "widest_opening_with_one_missing_Å": 3.3, "face's_protons_left_in_the_cell": {"O–H": 1}, "energy_of_adding_the_first_eV": {"r²SCAN+rVV10": -0.16, "rev-vdW-DF2": -0.15, "optB88-vdW": -0.19, "HSE06-D3(BJ)": -0.18, "ωB97M-V": -0.16, "spread": "0.04 eV (25%)"}, "loss_by_heat": {"equation": "C₂H₅O* + H* → EtOH", "reaction_energy_with_the_by_product_in_the_gas_eV": {"r²SCAN+rVV10": 1.13, "rev-vdW-DF2": 0.88, "optB88-vdW": 1.02, "HSE06-D3(BJ)": 1.08, "ωB97M-V": 1.12, "spread": "0.25 eV (22%)"}, "vibrations": "calculated", "log10_rate_per_molecule_per_second": {"r²SCAN+rVV10": [5.6, 8.0, 9.4], "rev-vdW-DF2": [8.4, 9.7, 10.4], "optB88-vdW": [6.9, 8.9, 10.0], "HSE06-D3(BJ)": [6.2, 8.4, 9.5], "ωB97M-V": [5.7, 7.9, 9.1], "spread": [2.8, 1.8, 1.3]}, "notes_on_the_results": {"doubts": ["The step C₂H₅O* + H* → EtOH uses up a cell's 1 remaining acidic H, so by itself it can take at most 1 of its 7 molecules, and only thins the layer."]}}, "loss_by_H₂": {"equation": "C₂H₅O* + H₂ → EtOH + H*", "reaction_energy_with_the_by_product_in_the_gas_eV": {"r²SCAN+rVV10": 1.65, "rev-vdW-DF2": 1.55, "optB88-vdW": 1.73, "ωB97M-V": 1.58}, "vibrations": "calculated", "log10_rate_per_molecule_per_second": {"r²SCAN+rVV10": [-11.8, -8.0, -5.6], "rev-vdW-DF2": [-10.8, -7.5, -5.6], "optB88-vdW": [-12.8, -8.8, -6.2], "HSE06-D3(BJ)": [-10.1, -7.0, -5.2], "ωB97M-V": [-11.1, -7.7, -5.8], "spread": [2.7, 1.8, 1.0]}}}}, "precursor_on_a_full_layer": {"Ru(0001)": {"note": "These take the layer as given, though r²SCAN+rVV10 doesn't show it to stay at 150 or 250 or 350 °C.", "doubts": ["Some of these results are doubtful; see the notes after them."], "whole_molecule": {"held_by": "no bond or hydrogen bond, going by distances", "shortest_distances_Å": {"its O to an inhibitor's H": 2.62}, "height_of_its_Ru_above_the_undisturbed_layer's_highest_heavy_atom_Å": 2.7, "bader_charge_of_the_bound_molecule_e": -0.02, "binding_energy_eV": {"r²SCAN+rVV10": -0.47, "rev-vdW-DF2": -0.37, "optB88-vdW": -0.57, "spread": "0.20 eV (43%)"}, "vibrations": "estimated", "desorption": {"log10_rate_constant_per_second": {"r²SCAN+rVV10": ["at once", "at once", "at once"], "rev-vdW-DF2": ["at once", "at once", "at once"], "optB88-vdW": [12.1, "at once", "at once"]}}}, "fastest_reaction_by_r²SCAN+rVV10_at_250_C": {"equation": "Ru(tmm)(CO)₃ → C₇H₅O₃Ru* + H*, by C–H scission", "doubts": ["Some of these results are doubtful; see the notes after them."], "sort": "scission of one of its C–H bonds", "lengths_at_its_top_Å": {"C–H, parting": 1.68}, "reaction_energy_eV": {"r²SCAN+rVV10": 0.02, "rev-vdW-DF2": 0.45, "optB88-vdW": 0.33, "spread": "0.43 eV"}, "vibrations": "estimated", "log10_prefactor_per_second_at_250_C": 11.9, "notes_on_the_results": {"doubts": ["By r²SCAN+rVV10 at 250 °C its H could return within a second, so its rate holds only if that H is carried off.", "Its saddle wasn't followed down to the reactants and the products.", "The search moved inhibitors by up to 2.1 Å across the face, and the energies include that. No barrier to those moves was calculated, so the layer may block more than this shows."]}}, "notes_on_the_results": {"doubts": ["The whole precursor also has a lower state between the inhibitors. The rates don't wait in it, and so may be too high where it's cool."]}}}, "precursor_on_a_layer_with_one_molecule_missing": {"Ru(0001)": {"note": "These take the layer as given, though r²SCAN+rVV10 doesn't show it to stay at 150 or 250 or 350 °C.", "whole_molecule": {"held_by": "no bond or hydrogen bond, going by distances", "shortest_distances_Å": {"its O to an inhibitor's H": 2.68}, "height_of_its_Ru_above_the_undisturbed_layer's_highest_heavy_atom_Å": 3.0, "bader_charge_of_the_bound_molecule_e": -0.01, "binding_energy_eV": {"r²SCAN+rVV10": -0.42, "rev-vdW-DF2": -0.33, "optB88-vdW": -0.53, "spread": "0.20 eV (48%)"}, "vibrations": "estimated", "desorption": {"log10_rate_constant_per_second": {"r²SCAN+rVV10": ["at once", "at once", "at once"], "rev-vdW-DF2": ["at once", "at once", "at once"], "optB88-vdW": [12.6, "at once", "at once"]}}}, "other_reactions": [{"equation": "Ru(tmm)(CO)₃ → C₇H₅O₃Ru* + H*, by C–H scission", "doubts": ["Its product was made from a whole precursor that had reached the metal, by moving one H atom, and no path to that form was searched.", "Some of these results are doubtful; see the notes after them."], "notes_on_the_results": {"doubts": ["The search moved inhibitors by up to 1.6 Å across the face, and the energies include that. No barrier to those moves was calculated, so the layer may block more than this shows."]}}], "notes_on_the_results": {"doubts": ["The whole precursor binds more strongly once it has entered between the inhibitors, which is listed as a reaction."]}}}, "comparison": {"about": "These are calculated steps on ideal slabs, and no forecast of whether or where a film grows, even where the methods agree. A rule that we built on such steps called 22 of 50 published cases of selective deposition rightly (44%), where always saying “no selectivity” gets 25. What follows comes from the same states as the rates above. The precursor's uptake is how often an empty site gains it for at least a second. Where the bound molecule stays that long, every collision is assumed to count, less any that a calculated saddle before that state turns back. Otherwise it's the collisions times the chance of its likeliest reaction that leaves its central atom there. It has a range where a product can fall back or carry that atom off, or where the whole molecule, if it ignored its neighbours, would fill most sites but leaves within a second, as the further step that uses that state up takes a second or no time. Where r²SCAN+rVV10 has a by-product leave within that second, its calculated exit is the further step, and gives no range. By our own criterion the inhibitor stays where a lone molecule takes the layer's form within 100 s at 100 Pa, and then can't return to the gas within a second. A form that loses an H to a metal, or an acidic one to a bare metallic nitride's N or a metal's adsorbed O (whose hop to the metal is assumed), stays instead unless it's over 0.2 eV uphill in free energy, with that H adsorbed or gone as H₂ at 0.1 Pa, and always where we lack the H's energy. The layer is then taken to be complete, unless heat removes one of its molecules, or takes one over the top of a scission on a metal (other than a β hydrogen's), within a second, which may only thin it, and the precursor then has no rate. Nor has it where a form that wouldn't last crosses such a top, or loses one of two fragments other than H, sooner than it returns to the gas. Otherwise, where no form stays the surface is taken to be clean, though a few molecules may still break there, and where only another form does, whose layer wasn't calculated, the precursor has no rate. A layer is full by our own cut-off on what a further molecule gains, and a missing molecule's site is as it was before the inhibitor came. Further bonds, cross-links and reactions of a molecule's leftover ligands are left out, and only a few sorts of loss were searched. A form that has given off a by-product is assumed not to return, though on a hydroxylated oxide it might, by taking a neighbouring OH's proton.", "the_inhibitor's_fate": {"Ru(0001)": {"r²SCAN+rVV10": ["thins or decomposes", "thins or decomposes", "thins or decomposes"], "rev-vdW-DF2": ["thins or decomposes", "thins or decomposes", "thins or decomposes"], "optB88-vdW": ["thins or decomposes", "thins or decomposes", "thins or decomposes"]}, "HfO₂": {"r²SCAN+rVV10": ["is thinned by heat", "is thinned by heat", "is thinned by heat"], "rev-vdW-DF2": ["is thinned by heat", "is thinned by heat", "is thinned by heat"], "optB88-vdW": ["is thinned by heat", "is thinned by heat", "is thinned by heat"], "HSE06-D3(BJ)": ["is thinned by heat", "is thinned by heat", "is thinned by heat"], "ωB97M-V": ["is thinned by heat", "is thinned by heat", "is thinned by heat"]}}, "log10_of_the_precursor's_uptake_on_Ru(0001)_over_that_on_HfO₂": {"without the inhibitor": {"r²SCAN+rVV10": ["10.0 to 11.7", "9.2 to 12.1", "8.6 to 10.8"], "rev-vdW-DF2": ["12.8 to 15.3", "11.4 to 13.8", "10.5 to 12.3"], "optB88-vdW": ["9.5 to 11.4", "8.8 to 10.8", "8.3 to 9.8"], "spread": [3.9, 3.0, 2.5]}}, "at_250_C": {"the inhibitor": "By r²SCAN+rVV10, on Ru(0001) the inhibitor thins or decomposes, and on HfO₂ it is thinned by heat. On Ru(0001) the layer's form lasts only if the H that it loses is carried off. On Ru(0001) heat removes a better-held molecule of the layer in about 10^-6 s (C₂H₅O* → C₂H₄O + H*, +1.3 eV). What that leaves can differ from the calculated gap. On HfO₂ heat removes a better-held molecule of the layer in about 10^-8 s (C₂H₅O* + H* → EtOH, +1.1 eV), but that uses up the acidic H, and so only thins it. What that leaves can differ from the calculated gap.", "without the inhibitor": "By r²SCAN+rVV10, on Ru(0001) the precursor binds by 4.2 eV and stays, and is assumed to be taken up at every collision, which is an upper limit, as any barrier on its way in is left out. On Ru(0001) its bound state already has a bond far longer than in the gas, and so is partly reacted. On HfO₂ the precursor is taken up by reacting (Ru(tmm)(CO)₃ → Ru(tmm)(CO)₂* + CO), at about 10^-8 s⁻¹, or at about 10^-5 s⁻¹ if the product of another path (O–H* + Ru(tmm)(CO)₃ → O–Ru(CO)₃(tmm·H)*), which can fall back, is used up at once. Its calculated uptake is at least tenfold faster on Ru(0001) by all 3 methods."}}, "run_times": {"about": "Measured hours of all the calculations that this pair draws on, most of which other records share. A card is a GPU.", "programs": ["dft", "dft", "PET-MAD-S 1.6.0", "dft-python", "simple-dftd3 1.7"], "r²SCAN+rVV10": {"core_hours": 1934.46, "card_hours": 0.29}, "rev-vdW-DF2": {"core_hours": 292.56}, "optB88-vdW": {"core_hours": 291.77}, "HSE06-D3(BJ)": {"core_hours": 57.63, "card_hours": 0.22}, "ωB97M-V": {"core_hours": 121.1, "card_hours": 0.6}, "searches, and other runs": {"core_hours": 940.75, "card_hours": 0.48}}}